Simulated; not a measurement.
{"formula": "C10H10N4O", "space_group": "P-1", "property": "refractive index and optical absorption", "method": {"name": "r²SCAN+rVV10 by independent particles, moved to HSE06's gap, without excitons, local fields, phonons or spin–orbit coupling", "program": "dft", "known_error": "In our tests on three crystals of molecules or rare-gas atoms the refractive index was 6 to 9% too high, partly because their relaxed cells are denser than the measured ones."}, "notes": ["Local fields, which are strong in a molecule or a molecular ion, would lower the index most along its bonds, and can halve the birefringence, though they hardly changed a carbonate's.", "The onsets rest on HSE06's gap, which is too narrow in such crystals, and leave out excitons, which lower a real edge and so take back much of that error, or reverse it. In our two tests, that gap lay 0.3 and 0.4 eV above the measured edge of absorption.", "Coordinates of k are in the reciprocal axes of the conventional cell.", "The remaining notes are on the crystal's structure and ground state.", "In a crystal of molecules, the gap in r²SCAN+rVV10 was typically 35 to 45% narrower than by G₀W₀ in our tests."], "values": {"refractive_index_at_long_wavelengths": 1.86, "electronic_permittivity": 3.46, "refractive_index_at_589_nm": 1.93, "refractive_index_at_589_nm_by_polarisation": {"at 19° from a": 1.54, "at 36° from b": 1.99, "at 56° from b": 2.21}, "birefringence_at_long_wavelengths": 0.565, "birefringence_at_589_nm": 0.662, "abbe_number": 16, "onset_of_direct_absorption_at_1_per_μm_eV": 3.84, "onset_above_band_gap_eV": 0.0, "onset_of_direct_absorption_at_10_per_μm_eV": 3.92, "direct_absorption_at_589_nm_per_μm": 0, "efficiency_of_an_ideal_solar_cell_0.5_μm_thick_by_direct_absorption_percent": 0.2}, "structure": {"cell": {"a": 6.979, "b": 7.68, "c": 9.109, "alpha": 109.13, "beta": 104.21, "gamma": 94.38}, "sites": [["C", "2i", 0.004, 0.2915, 0.1808], ["C", "2i", 0.0356, 0.0702, 0.3188], ["C", "2i", 0.0439, 0.8865, 0.8193], ["C", "2i", 0.1294, 0.4307, 0.3221], ["C", "2i", 0.1602, 0.2049, 0.4591], ["C", "2i", 0.182, 0.6176, 0.3279], ["C", "2i", 0.2053, 0.3866, 0.4621], ["C", "2i", 0.3258, 0.5385, 0.6013], ["C", "2i", 0.469, 0.9675, 0.2227], ["C", "2i", 0.4714, 0.8307, 0.7383], ["H", "2i", 0.0023, 0.0716, 0.6865], ["H", "2i", 0.0531, 0.6724, 0.9254], ["H", "2i", 0.1257, 0.6495, 0.2192], ["H", "2i", 0.1424, 0.9957, 0.9265], ["H", "2i", 0.2232, 0.1718, 0.5659], ["H", "2i", 0.3071, 0.4197, 0.8672], ["H", "2i", 0.3125, 0.3187, 0.9905], ["H", "2i", 0.3532, 0.9078, 0.107], ["H", "2i", 0.416, 0.9424, 0.3183], ["H", "2i", 0.403, 0.1044, 0.7888], ["O", "2i", 0.2216, 0.3543, 0.9097], ["N", "2i", 0.2898, 0.7568, 0.455], ["N", "2i", 0.3562, 0.7116, 0.5889], ["N", "2i", 0.4176, 0.5509, 0.7501], ["N", "2i", 0.4911, 0.2657, 0.1651]], "relaxed_in": "r²SCAN+rVV10", "starting_structure": "a measured one from the Crystallography Open Database"}, "ground_state": {"method": "r²SCAN+rVV10", "program": "dft", "energy_above_hull_meV_per_atom": 221, "magnetic_order": "none"}, "notes_on_the_results": {"notes": ["Every transition is moved up by 0.77 eV, which makes the least direct gap 3.84 eV, as in HSE06. That is also its band gap.", "The transition across r²SCAN+rVV10's least direct gap, at the zone-boundary point k = (0.5, 0, −0.5), is weak: its Kane energy 2|p|²/m is 0.36 eV, as a mean over polarisations. The first transition at that point whose mean Kane energy is 1 eV or more lies 0.75 eV higher. But absorption is strong just above that gap, so the transition across the least direct gap doesn't describe the edge.", "Some polarisation reaches 1 per μm at 3.84 eV, and at 4.35 eV all of them do, a spread of 0.51 eV. The first polarisation lies at 15° from b and the last at 12° from a, 86° apart.", "Up to 11 eV, the mean ε₂, smoothed by 0.1 eV, has 6 peaks, of which the lowest in energy and the most prominent are 0.85 at 4.0 eV, 10 at 4.8 eV, 2.8 at 6.1 eV and 2.1 at 7.6 eV.", "The remaining notes are on the crystal's structure and ground state.", "Its volume ends 8% smaller than in the measured structure from which it began. The calculation leaves out thermal and zero-point expansion."]}, "run_times": {"this_property": ["HSE06 single point with band energies (50 atoms, 12 k-points, bands at 4 k-points): 36 s on 16 vCPUs (Intel Xeon).", "r²SCAN+rVV10 single point with independent-particle optics (50 atoms, 45 k-points, 189 bands, k·p interpolation between the k-points): 57 s on 16 vCPUs (Intel Xeon).", "r²SCAN+rVV10 single point with independent-particle optics (50 atoms, 45 k-points, 1 k-point for the optics, 68 empty bands): 35 s on 16 vCPUs (Intel Xeon).", "Together these used 34 vCPU-minutes."]}}